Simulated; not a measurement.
{"formula": "GaN", "space_group": "P6_3mc", "property": "the optical frequencies, with the atoms that move in each", "method": {"name": "lattice dynamics at Γ, starting from the crystal as relaxed in rVV10", "program": "VASP 6.6.1", "run_in": "rVV10", "as_run": ["VASP calculated the vibrations at Γ from displacements in rVV10, for the relaxed crystal."], "in_general": "The harmonic frequencies at the zone centre of the primitive cell are calculated in the ground state's own method and magnetic order, for a metal or an insulator. They leave out the longitudinal shift, anharmonicity and the rest of the zone, so they can't show that a crystal is stable. Against 15 or more crystals' measurements, r²SCAN's and HSE06's highest frequency was typically 2 or 3% off, more if soft. Our DFT code gives the force constants, or VASP the forces on displaced atoms, from which our own scripts take them. The scripts impose the crystal's symmetry and the acoustic sum rule, and find the modes."}, "notes": ["VASP calculated the vibrations at Γ from displacements in rVV10, for the relaxed crystal."], "values": {"lowest_optical_vibration_at_Γ_in_cm⁻¹": 135, "highest_vibration_at_Γ_without_the_longitudinal_shift_in_cm⁻¹": 646}, "structure": {"cell": {"a": 3.236, "c": 5.28}, "sites": [["Ga", "2b", "1/3", "2/3", 0], ["N", "2b", "1/3", "2/3", 0.3763]], "relaxed_in": "rVV10", "starting_structure": "a calculated one from the Materials Project"}, "notes_on_the_results": {"notes": ["Optical vibrations at Γ in cm⁻¹, each with the element that has the largest share of its kinetic energy: 135 (×2, 89% Ga), 319 (100% Ga), 496 (83% N), 517 (×2, 83% N), 523 (×2, 89% N), 646 (100% N). In a polar crystal these are the transverse frequencies.", "Each element's frequency in cm⁻¹, if one of its atoms moved in every primitive cell, all in step, with the other atoms held, as a root mean square over sites and directions: Ga 233 and N 509. That leaves out the forces between an atom and its own copies, the nearest 3.2 Å away, so an atom that moved alone could be far faster. The root mean square of all the frequencies at Γ, with the three acoustic ones as zero, is 396 cm⁻¹."]}, "run_times": {"this_calculation": ["VASP, rVV10 forces in one displaced cell for Γ phonons, 4 runs (4 atoms, 600 k-points): 49 to 73 s each on 16 vCPUs (AMD EPYC), summing to 4.2 min."]}}